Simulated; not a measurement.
{"material": "amorphous Ge₂₃Sb₁₈Si₁₈Se₄₁", "nominal_atomic_percent": {"Ge": 23.0, "Sb": 18.0, "Se": 41.0, "Si": 18.0}, "how_its_cells_were_made": "A learned potential (a NEP) cooled 6 melts of about 100 atoms (starting temperature 1200 K) at 0.7 K/ps, under 0.3 GPa, and another, PET-MAD, annealed them. VASP, in r²SCAN+rVV10 without spin, then relaxed each glass's atoms and volume at 0 K. The melts were cooled under a load, which was chosen to bring six trial glasses near their measured densities. So fast a quench leaves more disorder than a real glass has, and the composition may really crystallise or unmix.", "cell": "Number 1 of 6. One cell's values scatter about the glass's.", "atoms_in_the_cell": {"Ge": 23, "Sb": 18, "Se": 41, "Si": 18}, "structure": {"method": "A learned potential's quench, last relaxed in r²SCAN+rVV10 by our DFT code.", "cubic_cell_side_angstrom": 14.141, "positions_angstrom": {"Ge": [[1.11, 13.18, 1.4], [2.82, 13.16, 6.91], [11.96, 11.37, 5.88], [4.61, 13.82, 5.28], [6.72, 12.59, 5.96], [0.15, 4.65, 4.9], [13.19, 12.96, 7.42], [1.2, 6.81, 10.4], [4.53, 12.11, 11.06], [0.78, 2.98, 11.16], [4.83, 12.62, 2.93], [5.08, 10.28, 3.52], [5.18, 6.56, 3.06], [1.75, 1.22, 7.41], [6.95, 7.12, 10.4], [1.45, 9.53, 1.86], [4.03, 3.68, 3.73], [1.54, 11.6, 8.51], [13.3, 9.37, 5.15], [3.44, 12.34, 0.9], [9.79, 8.06, 4.73], [6.28, 3.0, 4.69], [8.72, 11.25, 3.05]], "Sb": [[11.69, 1.04, 6.4], [0.48, 0.73, 9.74], [0.56, 1.36, 2.76], [2.75, 5.15, 5.51], [0.39, 4.25, 2.14], [5.05, 13.61, 13.25], [10.97, 12.66, 3.72], [14.07, 8.97, 9.18], [3.51, 9.73, 0.06], [12.69, 3.74, 12.46], [13.52, 11.48, 2.63], [3.38, 3.32, 7.57], [0.03, 2.02, 5.52], [7.27, 10.13, 5.06], [0.77, 4.58, 9.04], [10.15, 7.81, 7.47], [12.11, 4.45, 9.66], [11.92, 1.61, 9.18]], "Se": [[5.51, 8.95, 1.55], [6.92, 11.94, 13.9], [3.58, 6.97, 10.92], [12.12, 1.22, 1.9], [8.99, 13.57, 8.91], [0.26, 13.83, 13.39], [6.11, 4.86, 12.66], [7.4, 5.91, 2.27], [13.02, 7.72, 7.03], [10.89, 12.46, 13.87], [5.99, 7.0, 5.38], [7.28, 8.43, 8.2], [7.82, 0.73, 1.61], [8.96, 9.4, 1.51], [9.18, 5.99, 10.55], [3.47, 6.15, 0.52], [2.25, 11.63, 10.87], [8.54, 14.06, 5.36], [9.17, 10.42, 10.82], [2.58, 9.52, 7.39], [4.28, 2.18, 10.8], [5.5, 1.84, 6.67], [11.4, 6.27, 3.96], [5.24, 13.46, 9.19], [9.52, 4.28, 7.21], [9.59, 3.03, 3.79], [3.37, 1.36, 3.64], [6.08, 5.13, 8.91], [0.3, 7.33, 2.07], [7.93, 2.48, 10.22], [11.96, 8.18, 10.52], [12.3, 12.21, 9.72], [3.22, 2.31, 0.2], [13.87, 10.04, 13.12], [11.25, 1.46, 12.42], [0.33, 6.42, 12.61], [1.36, 12.35, 5.08], [11.17, 7.32, 13.94], [10.04, 10.52, 7.17], [2.9, 9.03, 3.92], [5.54, 9.94, 10.91]], "Si": [[8.31, 4.48, 9.14], [12.25, 0.21, 14.01], [2.87, 3.27, 12.28], [6.05, 3.61, 10.76], [10.22, 11.68, 9.24], [8.0, 6.46, 4.42], [7.08, 12.7, 1.92], [12.84, 8.05, 12.59], [12.52, 8.07, 3.2], [1.5, 10.07, 5.46], [7.29, 10.32, 9.51], [8.27, 4.29, 5.2], [2.93, 4.15, 1.58], [11.2, 9.0, 1.39], [7.09, 12.4, 8.35], [7.9, 1.46, 3.76], [3.86, 5.38, 12.53], [12.31, 10.84, 0.47]]}}, "density": {"method": "The volume that VASP's r²SCAN+rVV10 gave after the learned potential's quench.", "known_error": "It was about 4% under the measured density in 32 chalcogenide glasses and films.", "g_per_cm3": 4.47}, "thermal_conductivity": {"method": "Calculated by the harmonic theory of Allen and Feldman, in r²SCAN+rVV10 without spin, by our plane-wave PAW DFT code. That relaxed the cell's atoms again at its volume, to 0.003 eV/Å, and found its force constants by perturbation theory, at 300 eV and Γ. They were interpolated to 4×4×4 wavevectors. The long-ranged forces of the Born charges are left out in this cell, where the filled and empty levels at that k-point, which may be a defect's, lie within 0.5 eV, and the levels there are smeared by 0.05 eV. A mode's diffusivity sums its couplings to the others by the heat flux, and we gave that sum's delta function a Gaussian's standard deviation of 0.46 meV, which is four spacings of the lower half of the modes. The modes have Bose–Einstein statistics, and the structure is frozen at every temperature. Anharmonicity, the long free paths of sound waves, any electrons' heat and a film's interfaces are left out.", "known_error": "It usually reads low, and it failed its check on changes. For about 35 chalcogenide glasses and films at room temperature, it gave a median of about 0.75 of the measured value, and 0.6 to 1.15 for eight in ten. Most bulk selenides read about 0.7, as did Ge₂Sb₂Te₅, the best-measured film, while one laboratory's films and two Te-rich glasses mostly read high. It followed the changes among bulk Ge–Ga–Se glasses, but among like tellurides it did worse than assuming none. Other temperatures are unchecked, and many such glasses soften or crystallise below 600 K.", "at_300_k_w_per_m_k": 0.162, "along_x_y_and_z_at_300_k_w_per_m_k": [0.17, 0.15, 0.165], "by_temperature_w_per_m_k": {"100 K": 0.145, "150 K": 0.155, "200 K": 0.159, "250 K": 0.161, "300 K": 0.162, "400 K": 0.163, "500 K": 0.164, "600 K": 0.164}}, "run_times": ["r²SCAN+rVV10 relaxation, perturbation theory and Allen–Feldman sums in our DFT code (100 atoms): 802 s on 16 vCPUs (AMD EPYC)."]}